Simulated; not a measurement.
{"formula": "SrZr4(PO4)6", "space_group": "R-3", "property": "Seebeck coefficient against doping and temperature", "of": {"carriers": "holes"}, "method": {"name": "Boltzmann equation at a constant relaxation time, on r²SCAN's bands with spin–orbit coupling", "program": "The DFT code and BoltzTraP2 26.3.1", "known_error": "In our only tests with gaps over 1 eV in r²SCAN, on three oxides and TiCoSb, whose gaps reach 2.2 eV, it fell short of all 14 measured coefficients, typically by a third."}, "notes": ["BoltzTraP2 interpolated the bands from 18 k-points that symmetry leaves distinct, and misses further points near the edges by about 4 meV.", "Each mass is that of one parabolic band with as many holes and the same conductivity or Seebeck coefficient.", "The values without an axis are for grains of all orientations side by side.", "While one sign of carrier conducts, the coefficient depends on how the relaxation time changes with energy, and not on its length. The second set of values has scattering in proportion to the density of states, which in doped crystals missed measurements by more, nearly always falling short, and sometimes had the wrong sign.", "Doping only moves the Fermi level in the static crystal's bands, which is crude at 10²¹ per cm³. Phonon drag and polarons are left out, and whether the crystal can be so doped or so heated isn't calculated.", "The remaining notes are on the crystal's structure and ground state.", "The gap in r²SCAN is typically 20 to 30% too narrow, by our tests."], "caution": "Some of these results are doubtful; see the notes after them.", "values": {"net_doping_per_cm3": [1e+18, 1e+19, 1e+20, 1e+21], "seebeck_coefficient_microvolt_per_K": {"300 K": [779, 580, 382, 181], "600 K": [822, 624, 425, 225], "900 K": [855, 657, 458, 260]}, "seebeck_coefficient_with_scattering_by_density_of_states_microvolt_per_K": {"300 K": [774, 575, 377, 182], "600 K": [836, 638, 440, 242], "900 K": [873, 675, 477, 279]}, "seebeck_coefficient_by_axis_microvolt_per_K": {"a": {"300 K": [776, 578, 380, 180], "600 K": [828, 630, 431, 233], "900 K": [863, 664, 466, 268]}, "c": {"300 K": [782, 583, 384, 182], "600 K": [813, 615, 416, 214], "900 K": [842, 644, 446, 246]}}, "conductivity_over_relaxation_time_1e18_per_ohm_m_s": {"300 K": [0.0012, 0.012, 0.12, 1.0], "600 K": [0.0007, 0.007, 0.07, 0.65], "900 K": [0.00053, 0.0053, 0.053, 0.5]}, "conductivity_over_relaxation_time_by_axis_1e18_per_ohm_m_s": {"a": {"300 K": [0.001, 0.01, 0.1, 0.9], "600 K": [0.00063, 0.0063, 0.063, 0.59], "900 K": [0.0005, 0.005, 0.049, 0.47]}, "c": {"300 K": [0.0014, 0.014, 0.14, 1.3], "600 K": [0.00084, 0.0084, 0.084, 0.77], "900 K": [0.00061, 0.0061, 0.06, 0.57]}}, "fermi_level_below_the_valence_band_top_eV": {"300 K": [-0.2, -0.14, -0.08, -0.01], "600 K": [-0.43, -0.31, -0.19, -0.07], "900 K": [-0.68, -0.5, -0.32, -0.13]}, "conductivity_mass_in_electron_masses": {"300 K": [24, 24, 24, 27], "600 K": [40, 40, 40, 43], "900 K": [53, 53, 53, 56]}, "seebeck_mass_in_electron_masses": {"300 K": [9.1, 9.1, 9.0, 8.1], "600 K": [6.4, 6.4, 6.3, 6.0], "900 K": [5.5, 5.5, 5.5, 5.3]}, "highest_power_factor_over_relaxation_time_1e10_W_per_m_K2_s": {"300 K": 3.4, "600 K": 3.3, "900 K": 3.4}, "doping_at_that_power_factor_per_cm3": {"300 K": 8e+20, "600 K": 1e+21, "900 K": 1e+21}, "seebeck_coefficient_at_that_power_factor_microvolt_per_K": {"300 K": 198, "600 K": 225, "900 K": 260}, "gap_of_these_bands_eV": 5.21}, "structure": {"cell": {"a": 8.738, "c": 23.458}, "sites": [["Sr", "3a", 0, 0, 0], ["Zr", "6c", 0, 0, 0.1496], ["Zr", "6c", 0, 0, 0.3559], ["P", "18f", 0.0083, 0.2907, 0.7476], ["O", "18f", 0.0025, 0.1822, 0.0881], ["O", "18f", 0.0035, 0.8086, 0.1972], ["O", "18f", 0.0568, 0.2201, 0.4029], ["O", "18f", 0.0652, 0.2187, 0.6975]], "relaxed_in": "r²SCAN", "starting_structure": "a calculated one from the Materials Project"}, "ground_state": {"method": "r²SCAN", "program": "dft", "energy_above_hull_meV_per_atom": 0, "magnetic_order": "none"}, "notes_on_the_results": {"notes": ["The holes are so heavy that they may hop rather than move in bands, which the calculation assumes.", "The bands have a gap of 5.21 eV, against a gap of 5.21 eV without spin–orbit coupling.", "Within 0.3 eV of their top, the valence bands have maxima at the zone-boundary point k = (0, 0.5, 1) (3 valleys), at Γ (one valley, 0.03 eV lower), at Γ (one valley, 0.06 eV lower), at a point near k = (0.72, −0.45, 0.42) (one valley, 0.09 eV lower) and further off at other points. Here k is in the reciprocal axes of the conventional cell. Valleys with a barrier of under 15 meV between them count as one.", "The highest power factor is sought among the dopings of 10¹⁷ to 10²¹ per cm³ that give the coefficient the carriers' own sign, and leave the Fermi level within 0.5 eV of the gap. At 600 and 900 K it is still rising at one of those limits."]}, "run_times": {"this_property": ["r²SCAN+SOC single point with band energies, 2 runs (35 atoms, 25 k-points): 28 s (bands at 18 k-points) and 49 s (bands at 36 k-points) on 16 vCPUs (AMD EPYC).", "BoltzTraP2, band interpolation and Boltzmann transport (35 atoms, 30 bands, 18 irreducible k-points): 6 s on 4 vCPUs (AMD EPYC).", "BoltzTraP2, band interpolation and search for valleys (35 atoms, 30 bands, 18 irreducible k-points): 2 s on 4 vCPUs (AMD EPYC).", "Together these used 21 vCPU-minutes."]}}